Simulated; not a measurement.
{"formula": "Mg2ZnAs2", "space_group": "P3m1", "property": "elastic stiffness", "method": {"name": "r²SCAN, from the stresses under strains of about 1% with the atoms relaxed, at 0 K", "program": "dft", "known_error": "In our tests of r²SCAN on semiconductors and insulators without moments, the bulk modulus was typically 6% from the measured one (167 crystals), and the shear modulus 4%, mostly too high (57)."}, "notes": ["The constants are the independent ones, in Voigt's notation, with x along a and y in the plane of a and b.", "The first three moduli are a polycrystal's, as Hill's means of Reuss's and Voigt's bounds, and they give the sound speeds and the Debye temperature. The hydrostatic bulk modulus is a single crystal's, in the limit of zero pressure. The minimum conductivity is Cahill's estimate of what vibrations alone would carry in the same solid fully disordered, at high temperature, and isn't the crystal's.", "An elastically stable crystal can still have unstable vibrations."], "structure": {"cell": {"a": 4.142, "c": 6.735}, "sites": [["Mg", "1a", 0, 0, 0], ["Mg", "1b", "1/3", "2/3", 0.3626], ["Zn", "1c", "2/3", "1/3", 0.7362], ["As", "1a", 0, 0, 0.6083], ["As", "1c", "2/3", "1/3", 0.1384]], "relaxed_in": "r²SCAN", "starting_structure": "a calculated one from the Materials Project"}, "values": {"bulk_modulus_GPa": 63.1, "shear_modulus_GPa": 30.2, "young_modulus_GPa": 78.0, "poisson_ratio": 0.29, "elastically_stable": true, "elastic_constants_GPa": {"C11": 123, "C12": 46.9, "C13": 32.2, "C33": 104, "C44": 23.0, "C14": -9.8}, "density_g_per_cm3": 4.38, "hydrostatic_bulk_modulus_GPa": 62.6, "bulk_modulus_bounds_GPa": [62.6, 63.6], "shear_modulus_bounds_GPa": [27.6, 32.7], "universal_anisotropy_index": 0.95, "bulk_over_shear_modulus": 2.09, "young_moduli_along_x_y_z_GPa": [93.3, 93.3, 92.0], "linear_compressibilities_along_x_y_z_per_TPa": [4.61, 4.61, 6.75], "longitudinal_sound_speed_km_per_s": 4.86, "transverse_sound_speed_km_per_s": 2.62, "mean_sound_speed_km_per_s": 2.93, "debye_temperature_K": 321, "minimum_lattice_thermal_conductivity_W_per_m_K": 0.76}, "ground_state": {"method": "r²SCAN", "program": "dft", "energy_above_hull_meV_per_atom": 9, "magnetic_order": "none"}, "notes_on_the_results": {"notes": ["The remaining notes are on the crystal's structure and ground state.", "At its size, the gap in r²SCAN is typically 20 to 40% too narrow, by our tests, and can be under half the real one."]}, "run_times": {"this_property": ["r²SCAN relaxation in a fixed cell for the elastic constants, 5 runs (5 atoms, 240 k-points): from 11 s (2 steps) to 40 s (5 steps) on 4 vCPUs, summing to 2.0 min."]}}